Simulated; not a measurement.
{"formula": "Sr2ZrO4", "space_group": "Pbam", "property": "point defect", "of": {"defect": "interstitial Zr"}, "method": {"name": "HSE06 supercell at one k-point, with the atoms held where r²SCAN left them after a search in PBEsol, and corrected for its size", "program": "VASP 6.6.1, with our DFT code for the band gap and the permittivities, and pydefect 0.10.1 for the correction"}, "notes": ["Charges from +4 to 0 were calculated, in a supercell of 84 atoms whose images lie 11.8 Å apart. There, at one mean-value k-point, away from Γ, VASP relaxed twelve defect structures with PBEsol, and then, with r²SCAN, the best at each charge that the defect held. A relaxation stops, often at its first step in the second functional, once it is predicted to gain under 4 meV more in the first or 8 meV in the second, and that gain is counted. One that runs out of steps may have up to 50 meV left. The size correction (after Kumagai and Oba) uses a static permittivity of 12 to 50 by axis.", "VASP then ran HSE06 on five of the defect's structures and on the perfect cell, with the atoms held. Those are the states that were stable in r²SCAN or might become so, with any other spin that lay lowest in PBEsol but that neither of the two could hold, and the hybrid hasn't tested any other charge. The valence-band top is the perfect cell's highest level, moved by r²SCAN's step from its k-point to the true top, and the gap of 5.1 eV is HSE06's by our DFT code.", "Each charge's spin was chosen at a k-point that splits degenerate levels, and in PBEsol unless another came close there, so a higher one may be the true one. Only its likeliest places were calculated, so a lower one may have been missed. Only the nearest neighbours are listed, so longer bonds may be left out.", "The remaining notes are on the crystal's structure and ground state.", "The gap in r²SCAN is typically 20 to 30% too narrow, by our tests."], "caution": "Some of these results are doubtful; see the notes after them.", "structure": {"cell": {"a": 6.052, "b": 10.252, "c": 3.381}, "sites": [["Sr", "4g", 0.0669, 0.3204, 0], ["Zr", "2b", 0, 0, 0.5], ["O", "4g", 0.2146, 0.0458, 0], ["O", "4h", 0.1322, 0.8139, 0.5]], "relaxed_in": "r²SCAN", "starting_structure": "a calculated one from the Open Quantum Materials Database"}, "values": {"host_band_gap_eV": 5.11, "stable_charges": [4, 3, 2, 1, 0], "further_charges_may_be_stable": true, "transition_levels": [{"charges": "+4/+3", "above_valence_band_eV": 2.7, "below_conduction_band_eV": 2.41}, {"charges": "+3/+2", "above_valence_band_eV": 3.11, "below_conduction_band_eV": 2.0}, {"charges": "+2/+1", "above_valence_band_eV": 3.91, "below_conduction_band_eV": 1.2}, {"charges": "+1/0", "above_valence_band_eV": 4.28, "below_conduction_band_eV": 0.83}]}, "ground_state": {"method": "r²SCAN", "program": "our DFT code", "energy_above_hull_meV_per_atom": 30, "magnetic_order": "none"}, "notes_on_the_results": {"notes": ["As the Fermi level rises through the gap, the defect's charge goes from +4 to +3, then +2, then +1, then 0. (+4/+3) lies 2.70 eV above the valence-band top and 2.41 eV below the conduction-band bottom. (+3/+2) lies 3.11 eV above the valence-band top and 2.00 eV below the conduction-band bottom. (+2/+1) lies 3.91 eV above the valence-band top and 1.20 eV below the conduction-band bottom. (+1/0) lies 4.28 eV above the valence-band top and 0.83 eV below the conduction-band bottom. No negative state was found to be stable in the gap.", "Counting from the valence-band top, the study from r²SCAN's energies, in the same gap, has (+4/+3) at 2.59 eV; (+3/+2) at 3.06 eV; (+2/+1) at 3.89 eV; (+1/0) at 4.26 eV.", "At a charge of +4, it has 5 O at 2.03 to 2.16 Å, and 2 O atoms have moved 0.8 Å towards it. At a charge of +3, with one unpaired electron and 89% of the atoms' spin on two Zr, it has 5 O at 2.01 to 2.39 Å, and one Zr atom has moved 1.4 Å away from it. At a charge of +2, it has 4 O at 2.02 to 2.26 Å, and one Zr atom has moved 1.3 Å away from it. At a charge of +1, with one unpaired electron and 51% of the atoms' spin on one Zr, it has 4 O at 2.04 to 2.32 Å, and one Zr atom has moved 1.2 Å away from it. At a charge of 0, with two unpaired electrons and 47% of the atoms' spin on two Zr, it has 4 O at 2.06 to 2.24 Å, and one Zr atom has moved 1.3 Å away from it.", "Where Zr has a partly filled d or f shell, its levels are less sure, since its structures and spins come from semilocal functionals, and a hybrid too can misplace such a shell. No run was made at a negative charge, since the search stops where PBEsol shows no level of the defect's own for more electrons, so such a state isn't ruled out.", "HSE06 often makes so wide a gap too narrow, by a few tenths of an eV or, in the widest, by over 2 eV, so levels may lie further from one edge or both than is given, and one just inside the true gap may be missed.", "The remaining notes are on the crystal's structure and ground state.", "Another structure of this formula, one built by analogy in space group P4_2/ncm, lies 15 meV per atom below the crystal."], "on_the_method": {"known_error": "This sort of defect wasn't checked systematically, but donors' levels deeper than 0.1 eV were 0.3 eV from measured ones on average, and anion vacancies' 0.5 eV."}}, "run_times": {"this_property": ["Our DFT code, r²SCAN single point (14 atoms, 48 k-points): 11 s on 4 vCPUs (AMD EPYC).", "Our DFT code, HSE06 single point with band energies (14 atoms, 30 k-points, bands at 3 k-points): 43 s on 16 vCPUs (AMD EPYC).", "Our DFT code, r²SCAN single point with band energies (14 atoms, 135 k-points, bands at 4 k-points): 17 s on 4 vCPUs (AMD EPYC).", "Our DFT code, r²SCAN DFPT Γ-point phonons, permittivity and Born charges with their ground state (14 atoms, 48 k-points, further k-points of its own for the field's response): 21 s on 16 vCPUs (AMD EPYC).", "pydefect, finite-size charge corrections, 17 runs: 2 to 4 s each on 4 vCPUs, summing to 45 s.", "Its runs, timed or not, include those on the perfect crystal, and the semilocal search for the defect's structures."]}}